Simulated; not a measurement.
{"formula": "CaBi2PdO6", "space_group": "R3", "property": "Pockels effect", "method": {"name": "r²SCAN perturbation theory for χ⁽²⁾, the Raman tensors, the Born charges and the vibrations at Γ, in a clamped cell at 0 K and at low optical frequency", "program": "The DFT code, with our own scripts for combining those by Veithen, Gonze and Ghosez's formula", "known_error": "In our tests on three crystals whose gaps in r²SCAN are under 1.5 eV, CdSe's r was 0.9 times the measured one, GaAs's 1.4 times, and CuCl's had the wrong sign."}, "notes": ["r is in Voigt's notation, with x along a and z along c. Symmetry gives the entries that aren't listed, and all change sign in the inverted crystal.", "Each largest value is over all polarisations of the light and directions of the field. The field's sense, which isn't given, is the one that makes r positive, and its parts' signs follow that.", "A field E changes the refractive index n by −n³rE/2.", "Where a cation has a lone pair, as Pb, Bi and Sn can, r²SCAN can greatly overstate the polar distortion, as it did in PbTiO₃ and Sn₂P₂S₆.", "The tests that give the known error had no compound of Bi.", "The values leave out spin–orbit coupling.", "The remaining notes are on the crystal's structure and ground state.", "In our tests on compounds of Rh, Ir, Pd, Pt or Au with oxygen or a halogen, the gap in r²SCAN was typically 30 to 50% narrower than HSE06's, which may itself be too wide."], "values": {"largest_r_pm_per_V": 18.6, "largest_n3r_pm_per_V": 328, "largest_n3r_over_the_permittivity_along_the_field_pm_per_V": 8.57, "of_the_largest_r": {"light_polarised": "at θ = 56° from z and φ = 4° from x", "field": "at θ = 68° from z and φ = −31° from x", "electrons_part_pm_per_V": -0.68, "ions_part_pm_per_V": 19.3, "clamped_permittivity_along_the_field": 45.8, "vibrations_that_give_most": [{"frequency_cm-1": 66, "part_pm_per_V": 14.0, "kinetic_energy": "75% on Bi and 15% on O"}, {"frequency_cm-1": 141, "part_pm_per_V": 2.49, "kinetic_energy": "34% on O, 32% on Bi and 28% on Pd"}]}, "of_the_largest_n3r_over_the_permittivity": {"light_polarised": "at θ = 60° from z and φ = 4° from x", "field": "at θ = 31° from z and φ = −31° from x", "refractive_index": 2.607, "r_pm_per_V": 14.9, "electrons_part_pm_per_V": -0.56, "ions_part_pm_per_V": 15.4, "clamped_permittivity_along_the_field": 30.7, "vibrations_that_give_most": [{"frequency_cm-1": 66, "part_pm_per_V": 7.81, "kinetic_energy": "75% on Bi and 15% on O"}, {"frequency_cm-1": 141, "part_pm_per_V": 5.93, "kinetic_energy": "34% on O, 32% on Bi and 28% on Pd"}]}, "r_pm_per_V": {"r51": -9.77, "r11": -8.39, "r13": -7.22, "r41": -6.79, "r33": -6.2, "r22": -3.54}, "electrons_parts_pm_per_V": {"r51": 0.82, "r11": -1.02, "r13": 0.76, "r41": 0.0, "r33": -1.18, "r22": 2.6}, "ions_parts_pm_per_V": {"r51": -10.6, "r11": -7.37, "r13": -7.97, "r41": -6.79, "r33": -5.02, "r22": -6.14}, "refractive_indices_for_light_polarised": {"across c": 2.632, "along c": 2.532}}, "structure": {"cell": {"a": 5.8, "c": 14.47}, "sites": [["Ca", "3a", 0, 0, 0], ["Bi", "3a", 0, 0, 0.2189], ["Bi", "3a", 0, 0, 0.7254], ["Pd", "3a", 0, 0, 0.5151], ["O", "9b", 0.0062, 0.4121, 0.7779], ["O", "9b", 0.0457, 0.7636, 0.602]], "relaxed_in": "r²SCAN", "starting_structure": "a calculated one from the Alexandria database"}, "ground_state": {"method": "r²SCAN", "program": "dft", "energy_above_hull_meV_per_atom": 58, "magnetic_order": "none"}, "notes_on_the_results": {"notes": ["The electrons' response keeps r²SCAN's own gap, which is about 1.4 eV on its k-mesh, though a mesh can miss the band edges. The cell is clamped, as above its acoustic resonances, so the part that a piezoelectric strain adds is left out.", "The product n³r is largest for about the same light and field as r."]}, "run_times": {"this_property": ["r²SCAN DFPT Raman tensors and χ⁽²⁾ with their ground state (10 atoms, 4×4×4 k-mesh, further k-points of its own for the field's response): 30 s on 16 vCPUs (AMD EPYC).", "r²SCAN DFPT Γ-point phonons, permittivity and Born charges with their ground state (10 atoms, 5×5×5 k-mesh, further k-points of its own for the field's response): 28 s on 16 vCPUs (AMD EPYC).", "Together these used 15 vCPU-minutes."]}}